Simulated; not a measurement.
{"formula": "Ta2O5", "space_group": "C2/m", "property": "spin–orbit splittings at the band edges", "method": {"name": "r²SCAN with spin–orbit coupling", "program": "dft", "known_error": "In our tests on 11 semiconductors with no atom heavier than tellurium, r²SCAN's split-off energies were typically 5% under the measured ones (in Carrier and Wei, arXiv:cond-mat/0403409), while its gaps are usually too narrow, and its spin splittings have had only one test against measurement (Sakano et al., arXiv:1205.3005)."}, "notes": ["The bands, and so the gap, were made self-consistent with spin–orbit coupling, with no atom moved.", "The crystal has an inversion, which with time reversal keeps every level twofold, so no band's spins are split.", "Coordinates of k are in the reciprocal axes of the conventional cell.", "The remaining notes are on the crystal's structure and ground state.", "In a wide-gap oxide of Ti, V, Nb, Ta, Mo or W, the gap in r²SCAN is typically 0 to 15% below the measured edge of absorption, by our tests."], "caution": "The crystal's structure or ground state is in some doubt; see the notes after the results.", "structure": {"cell": {"a": 8.446, "b": 6.765, "c": 5.602, "beta": 130}, "sites": [["Ta", "4i", 0.2798, 0, 0.379], ["O", "2a", 0, 0, 0], ["O", "4f", 0.25, 0.25, 0.5], ["O", "4i", 0.4109, 0, 0.2143]], "relaxed_in": "r²SCAN", "starting_structure": "a calculated one from the Alexandria database"}, "values": {"r²SCAN_gap_without_the_coupling_eV": 3.69, "r²SCAN_gap_with_the_coupling_eV": 3.67, "valence_top_at": "Γ", "conduction_bottom_at": "zone-boundary point k = (1, 0, −0.5)", "valence_spin_splitting_meV": 0, "valence_spin_splitting_coefficient_α_eV_Å": 0, "conduction_spin_splitting_meV": 0, "conduction_spin_splitting_coefficient_α_eV_Å": 0}, "measured": ["Measured on Ta2O5 (phase not stated): band gap 4.0 eV.", "Measured on Ta2O5 (phase not stated): band gap 4.0 eV (n-type).", "Measured on Ta2O5 (orthorhombic): band gap 4.1 eV."], "ground_state": {"method": "r²SCAN", "program": "dft", "energy_above_hull_meV_per_atom": 152, "magnetic_order": "none"}, "notes_on_the_results": {"notes": ["Without the coupling, neither edge is a threefold level that lies clear of the other bands, so no split-off energy is given.", "The remaining notes are on the crystal's structure and ground state.", "The crystal lies 152 meV per atom above another structure of this formula, one built by analogy with a form of Nb₂O₅, in space group C2/c."]}, "run_times": {"this_property": ["r²SCAN+SOC single point with band energies (7 atoms, 72 k-points, with a search for the band edges over many further k-points): 8 s on 16 vCPUs (AMD EPYC)."]}}